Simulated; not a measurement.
{"formula": "Mn4FeGe3", "space_group": "P-31m", "property": "magnetocrystalline anisotropy and orbital moments", "method": {"name": "r²SCAN with spin–orbit coupling, in the projected form, by second variation, summed by tetrahedra, without the spins' canting", "program": "dft", "known_error": "On 20 ferromagnetic metals in our tests, given their measured structures and orders, it had the measured easy direction for 16 and the anisotropy constant within a factor of two for 10, but another order can reverse its sign. r²SCAN has no unique form for spins that can tilt. On 60 random magnets with small cells, in the DFT code but with smearing, older PAW data and coarser k-meshes, the spin–orbit part in its multicollinear form, which we trust less, differed from the projected form's by a median of 21%, and had the other sign for 6."}, "notes": ["The anisotropy field is 2K/M, the magnetic hardness is √(K/μ₀M²), and the bound on the energy product is for a coercivity as large as that field.", "The anisotropy is for 0 K, and includes the dipolar energy. We haven't tested the orbital moments against measurements.", "An element's sites are numbered as they come in the structure.", "The remaining notes are on the crystal's structure and ground state.", "r²SCAN can give a metal moments that are too large, or that the real one lacks, and can choose the wrong order.", "r²SCAN's large moments on Mn made several metals' volumes over 5% too large in our tests."], "values": {"anisotropy_constant_MJ_per_m3": 0.25, "anisotropy_energy_meV_per_magnetic_atom": 0.034, "easy_axis": "c", "direction_is_clear_of_the_k_point_error": true, "anisotropy_field_T": 0.39, "magnetic_hardness_parameter": 0.35, "bound_on_the_energy_product_kJ_per_m3": 370, "spin_magnetisation_T": 1.58, "orbital_moments_μB": {"spins along c": {"Mn1": 0.019, "Mn2": 0.019, "Fe": 0.071}, "spins along [1 −1 0]": {"Mn1": 0.017, "Mn2": 0.014, "Fe": 0.048}}}, "measured": ["Measured on Mn0.8Fe0.2Ge0.6 (alloy, P63/mcm): saturation moment per atom 1.312 μB (Sucksmith balance).", "Measured on Mn0.8Fe0.2Ge0.6 (alloy, P63/mcm): saturation moment per atom 1.469 μB (saturation moment per metal atom)."], "structure": {"cell": {"a": 7.196, "c": 4.946}, "sites": [["Mn", "2c", "1/3", "2/3", 0], ["Mn", "6k", 0.2422, 0, 0.2501], ["Fe", "2d", "1/3", "2/3", 0.5], ["Ge", "6k", 0.3939, 0, 0.7448]], "relaxed_in": "r²SCAN", "starting_structure": "a calculated one from the Materials Project"}, "ground_state": {"method": "r²SCAN", "program": "dft", "energy_above_hull_meV_per_atom": 0, "magnetic_order": "ferromagnetic"}, "notes_on_the_results": {"notes": ["Spin–orbit coupling is added to the collinear state by second variation. In r²SCAN the spin moments within atomic spheres are Mn1 3.00, Mn2 3.47, Fe 2.21, Ge −0.16 μB. The magnetic atoms are taken to be those of Mn1, Mn2 and Fe.", "The easy axis is c. Spins at right angles to it, along [1 −1 0], cost 0.0340 meV per magnetic atom more, so K = 0.245 MJ/m³, to within about 0.028 from the k-points and how they are summed.", "In meV per magnetic atom, the energy along [1 −1 0] less that along c is made of +0.0241 from spin–orbit coupling in second variation with smearing, −0.0077 from removing the smearing and +0.0176 from the dipolar fields between the atoms (without a sample's shape). Half the change in each element's spin–orbit energy is Mn +0.0238, Fe +0.0233, Ge −0.0233. That splits what two elements cause together equally between them, and would add up to the first part if second order were exact.", "Orbital moments are means over a site's atoms, projected on orthogonalised (Löwdin) atomic orbitals, in second variation, and positive where parallel to the atom's spin.", "The dipolar part is summed over the spin density of the run without spin–orbit coupling. It leaves out each atom's field on itself, taking an atom to be all the points that lie nearest to it.", "In its projected form, r²SCAN sees the spin density only along the direction that is being tested, so a tilt of the spins away from that direction has no exchange field. Symmetry lets the spins cant when they lie along some of these directions. The projected form leaves out the energy of that canting, which can exceed the whole anisotropy, and reverse its sign.", "The finest k-mesh has 1,296 points. The directions' energies are summed on it by tetrahedra, which have no smearing but converge more slowly with the k-mesh. The density, the spin and orbital moments and the elements' shares have a Gaussian smearing of 0.1 eV. The PAW data and the cutoff, of 561 eV, are the defaults of the DFT code."]}, "run_times": {"this_property": ["r²SCAN single point (16 atoms, 162 k-points, spin-polarised): 24 s on 8 vCPUs (Intel Xeon).", "NumPy and SciPy, dipolar sum over the spin density: 6 s on 8 vCPUs (Intel Xeon).", "r²SCAN single point with force-theorem magnetic anisotropy, continued from the converged state (16 atoms, 162 k-points, 1,296-point k-mesh for the non-self-consistent bands, spin-polarised): 4.0 min on 8 vCPUs (Intel Xeon).", "Together these used 36 vCPU-minutes."]}}